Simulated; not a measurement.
{"formula": "Cu2CdSnTe4", "space_group": "I-42m", "property": "point defect", "of": {"defect": "In on Cd's site"}, "method": {"name": "HSE06 supercell at one k-point, with the atoms held where r²SCAN+rVV10 left them after a search in PBEsol, and corrected for its size", "program": "VASP 6.6.1, with our DFT code for the band gap and the permittivities, and pydefect 0.10.1 for the correction", "known_error": "Twenty donors' levels were 0.13 eV from measured ones on average, but the eight deeper than 0.1 eV were 0.3 off and the worst 1.2."}, "notes": ["Charges from +1 to −1 were calculated, in a supercell of 48 atoms whose images lie 11.6 Å apart. There, at one mean-value k-point, away from Γ, VASP relaxed seven defect structures with PBEsol, and then, with r²SCAN+rVV10, the best at each charge that the defect held. A relaxation stops, often at its first step in the second functional, once it is predicted to gain under 4 meV more in the first or 8 meV in the second, and that gain is counted. One that runs out of steps may have up to 50 meV left. The size correction (after Kumagai and Oba) uses a static permittivity of 12.9 to 13.7 by axis, from our DFT code's perturbation theory with r²SCAN. That functional gives this crystal a direct gap of only 0.21 eV, so the permittivity is a rough one, from a coarse k-mesh that avoids the points of high symmetry.", "Only the nearest neighbours are listed, so longer bonds may be left out.", "A shallow level's depth isn't the hybrid's own, since the model takes its mass and permittivity from the study in r²SCAN.", "The remaining notes are on the crystal's structure and ground state.", "r²SCAN+rVV10 puts Cu's and Ag's filled d levels too high, so such a compound's gap is typically 0.6 to 1.1 eV too narrow, and can close.", "With spin–orbit coupling a gap in r²SCAN+rVV10 is usually too narrow, so it needn't be nearer the real one than the gap without."], "caution": "Some of these results are doubtful; see the notes after them.", "structure": {"cell": {"a": 6.218, "c": 12.299}, "sites": [["Cu", "4d", 0, 0.5, 0.25], ["Cd", "2a", 0, 0, 0], ["Sn", "2b", 0, 0, 0.5], ["Te", "8i", 0.2479, 0.2479, 0.358]], "relaxed_in": "r²SCAN+rVV10", "starting_structure": "a calculated one from the Materials Project"}, "values": {"host_band_gap_eV": 0.71, "stable_charges": [1, 0], "transition_levels": [{"charges": "+1/0", "above_valence_band_eV": 0.69, "below_conduction_band_eV": 0.02, "kind": "shallow donor"}]}, "ground_state": {"method": "r²SCAN+rVV10", "program": "our DFT code", "energy_above_hull_meV_per_atom": 12, "magnetic_order": "none"}, "notes_on_the_results": {"notes": ["VASP then ran HSE06 on two of the defect's structures and on the perfect cell, with the atoms held. Those are the states that were stable in r²SCAN or might become so, and the hybrid hasn't tested any other charge. The valence-band top is the perfect cell's highest level, moved by r²SCAN's step from its k-point to the true top, and the gap of 0.7 eV is HSE06's by our DFT code. Spin–orbit coupling is left out, and may narrow that gap by up to a few tenths of an eV.", "As the Fermi level rises through the gap, the defect's charge goes from +1 to 0. (+1/0) is shallow: no deeper state of its electron was found, and a hydrogen-like model with a calculated band mass of 0.21 free-electron masses binds it by roughly 0.016 eV. No negative state was found to be stable in the gap.", "Counting from the valence-band top, the study from r²SCAN+rVV10's energies, in the same gap, has (+1/0) shallow, about 0.016 eV from the conduction-band bottom by a hydrogen-like model.", "At a charge of +1, it has 4 Te at 2.82 Å, where Cd had 4 Te at 2.82 Å.", "In HSE06 some of the charge is in a band at a charge of 0, so that state is left out.", "At a charge of −1 the extra electrons spread widely from each of the search's usual starting structures that settled in PBEsol, whose conduction band lies too low. So three distorted starting structures were relaxed again at a k-point where that band lies 0.20 eV higher. None gave a settled structure with those electrons localised in the gap. A DX centre isn't ruled out.", "These further numbers aren't settled. A state at a charge of 0 isn't counted, since some of the charge is in a band. If it is counted, then by HSE06's own states, at +1 and 0, (+1/0) lies 0.30 eV inside the conduction band. The energy of so spread an electron depends on the cell. At its one k-point, the perfect crystal's lowest empty level lies 0.57 eV above the conduction-band bottom, and the electron gains up to 0.09 eV by exchange with itself."]}, "run_times": {"this_property": ["Our DFT code, r²SCAN single point, 2 runs (8 atoms): 9 s (36 k-points) and 13 s (144 k-points) on 4 vCPUs (AMD EPYC).", "Our DFT code, r²SCAN single point with band energies, 4 runs (8 atoms): from 9 s (5×5×5 k-mesh, bands at 3 k-points) to 23 s (5×5×5 k-mesh, bands at 61 k-points) on 4 vCPUs (AMD EPYC), summing to 54 s.", "Our DFT code, HSE06 single point with band energies, 2 runs (8 atoms, 75 k-points): 79 s (bands at 2 k-points) and 1.8 min (bands at 3 k-points) on 16 vCPUs (AMD EPYC).", "Our DFT code, HSE06 single point (8 atoms, 75 k-points): 40 s on 16 vCPUs (AMD EPYC).", "Our DFT code, r²SCAN DFPT permittivity and Born charges with their ground state (8 atoms, 32 k-points): 8.8 min on 4 vCPUs (AMD EPYC).", "Our DFT code, r²SCAN DFPT Γ-point phonons with their ground state (8 atoms, 32 k-points): 29 min on 4 vCPUs (AMD EPYC).", "pydefect, finite-size charge corrections, 7 runs: 2 to 3 s each on 4 vCPUs (AMD EPYC), summing to 18 s.", "Its runs, timed or not, include those on the perfect crystal, and the semilocal search for the defect's structures."]}}